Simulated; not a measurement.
{"formula": "SrCa2P2", "space_group": "P-3m1", "property": "point defect", "of": {"defect": "P vacancy"}, "method": {"name": "r²SCAN+rVV10 supercell at one k-point, searched from several starting structures in PBEsol, corrected for its size, and set against HSE06's band edges", "program": "VASP 6.6.1, with our DFT code for the band edges and the permittivity, and pydefect 0.10.1 for the correction", "known_error": "Seven anion vacancies' levels were 0.6 eV from measured ones on average; formation energies were 0.5 eV off for Schottky and Frenkel pairs, nearly all in halides, and a like calculation of neutral oxygen vacancies was 0.8 eV off."}, "notes": ["Charges from +3 to +1 were calculated, in a supercell of 50 atoms whose images lie 11.0 Å apart. There, at one mean-value k-point, away from Γ, VASP relaxed seven defect structures with PBEsol, and then, with r²SCAN+rVV10, the best at each charge that the defect held. A relaxation stops, often at its first step in the second functional, once it is predicted to gain under 4 meV more in the first or 8 meV in the second, and that gain is counted. One that runs out of steps may have up to 50 meV left. The size correction (after Kumagai and Oba) uses a static permittivity of 12.0 to 14.9 by axis.", "Only the nearest neighbours are listed, so longer bonds may be left out.", "The remaining notes are on the crystal's structure and ground state.", "The gap in r²SCAN+rVV10 is typically 20 to 30% too narrow, by our tests."], "caution": "Some of these results are doubtful; see the notes after them.", "values": {"host_band_gap_eV": 2.32, "stable_charges": [2, 1, 0], "further_charges_may_be_stable": true, "transition_levels": [{"charges": "+2/+1", "above_valence_band_eV": 0.95, "below_conduction_band_eV": 1.37}, {"charges": "+1/0", "above_valence_band_eV": null, "below_conduction_band_eV": null}], "formation_energy_with_fermi_level_at_valence_band_top_eV": {"+3": -1.89, "+2": -2.01, "+1": -1.06, "0": null}, "formation_energy_with_fermi_level_in_mid_gap_eV": 0.1, "growth_for_these_energies": {"favours_the_defect": "most", "chemical_potentials_from_elements_at_0_K_eV": {"P": -3.33}, "in_equilibrium_with": ["elemental Sr", "solid Ca₅P₃ (structure by analogy)"]}, "opposite_growth": {"chemical_potentials_from_elements_at_0_K_eV": {"P": -1.18}, "in_equilibrium_with": ["solid Ca₄P₃ (structure by analogy)", "solid Sr₂Ca₃P₄ (structure by analogy)"], "adds_to_formation_energy_eV": 2.15}, "unpaired_electrons": {"+2": 1, "+1": 0}, "capture_of_a_carrier": {"charge_before": 2, "captures": "electron", "zero_phonon_line_eV": 1.37, "relaxation_energy_eV": 0.33, "mean_phonon_energy_meV": 23, "huang_rhys_factor": 14.6, "classical_barrier_to_nonradiative_capture_eV": 0.81, "emission_peak_if_radiative_eV": 1.04, "emission_width_at_300_K_eV": 0.32}}, "structure": {"cell": {"a": 4.689, "c": 7.435}, "sites": [["Sr", "1a", 0, 0, 0], ["Ca", "2d", "1/3", "2/3", 0.3532], ["P", "2d", "1/3", "2/3", 0.7555]], "relaxed_in": "r²SCAN+rVV10", "starting_structure": "a calculated one from the Alexandria database"}, "ground_state": {"method": "r²SCAN+rVV10", "program": "our DFT code", "energy_above_hull_meV_per_atom": 0, "magnetic_order": "none"}, "notes_on_the_results": {"notes": ["Aligned by the mean electrostatic potential, HSE06's valence-band top lies 0.24 eV below r²SCAN+rVV10's, and its conduction-band bottom 0.15 eV above r²SCAN+rVV10's, whose gap is 1.93 eV with the supercell's settings. Unless it is said below, a deep level stays put while those edges move, so its depth changes by that edge's shift.", "The level (+1/0) isn't settled: at a charge of 0, its electron might trap itself in so polar a crystal, and no distortion that would trap it was calculated. It isn't known whether the defect can turn negative.", "At a charge of +2, with one unpaired electron and 37% of the atoms' spin on three Ca, one Ca atom nearby moves 1.0 Å away from the site, and then has 4 P at 2.75 to 3.25 Å. At a charge of +1, its 4 nearest Ca (at first 2.83 to 2.99 Å away) move by up to 0.3 Å outwards and 0.1 Å inwards, and its 3 nearest Sr (at first 3.26 Å away) move about 0.15 Å outwards.", "At a charge of +2 the defect can capture an electron from the conduction-band bottom, which frees 1.37 eV. The atoms then move, by 5.6 amu^½ Å in mass-weighted distance, and give 0.33 eV to phonons, so the emission peaks at 1.04 eV. Of that relaxation, 0.14 eV is the correction for the cell's size, mostly for the ions' polarisation beyond it. The motion and its forces are only those within the cell. By the forces that set off that motion, the phonons' mean energy is 23 meV, and so the Huang–Rhys factor is 15. That makes the band 0.21 eV wide at half its height in the cold, and 0.32 eV at 300 K. The two states' parabolas cross 0.81 eV up, which is the classical barrier to capture without light. Any error in HSE06's gap passes into these energies. Stiff modes rule the phonons' mean energy, so the Huang–Rhys factor is a lower bound. In our tests in GaN, this method's emission peaks were 0.15 to 0.9 eV too low.", "These further numbers aren't settled. With a calculated band mass of 0.75 free-electron masses, a hydrogen-like model would bind the electron at a charge of 0 by roughly 0.061 eV.", "These numbers aren't settled, and are only for information. With the Fermi level at the valence-band top, the formation energy came out at 1.20 eV or less at a charge of 0. A bound isn't a run's energy, but that of the next charge with a weakly bound carrier added.", "With the Fermi level less than 1.06 eV above the valence-band top its energy is below zero, so it would form until it had pushed the Fermi level back."]}, "run_times": {"this_property": ["Our DFT code, r²SCAN single point, 2 runs (5 atoms): 5 s (75 k-points) and 7 s (320 k-points) on 4 vCPUs (AMD EPYC).", "Our DFT code, r²SCAN single point with band energies, 2 runs (5 atoms, 75 k-points): 5 s (bands at 21 k-points) and 9 s (bands at 68 k-points) on 4 vCPUs (AMD EPYC).", "Our DFT code, HSE06 single point with band energies (5 atoms, 75 k-points, bands at 4 k-points): 29 s on 16 vCPUs (AMD EPYC).", "Our DFT code, r²SCAN single point with band energies (5 atoms, 144 k-points, bands at 4 k-points): 7 s on 4 vCPUs (AMD EPYC).", "Our DFT code, r²SCAN DFPT Γ-point phonons, permittivity and Born charges with their ground state (5 atoms, 144 k-points, further k-points of its own for the field's response): 12 s on 16 vCPUs (AMD EPYC).", "pydefect, finite-size charge corrections, 12 runs: 2 to 3 s each on 4 vCPUs (AMD EPYC), summing to 28 s.", "Its runs, timed or not, include those on the perfect crystal, and any on an element, but not those behind its hull of competing phases."]}}